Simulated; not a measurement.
{"formula": "LaMoO4F", "space_group": "C2/m", "property": "surface energy and band edges", "of": {"face": "(0 0 1)", "termination": "O, with Mo at 1.72 Å beneath it as cut"}, "method": {"name": "r²SCAN on a slab, with HSE06 for the band edges that are marked so", "program": "dft", "known_error": "In our tests on ten faces, ionisation energies were on average 0.4 eV off in HSE06 and 0.8 in r²SCAN, and up to 1.1 and 1.7 too low (MgO), and seven faces' affinities 0.3 and 0.4 eV off on average, and up to 0.9 and 1.2; the surface energy is untested."}, "notes": ["The band edges are the crystal's own, and leave out the face's states in the gap.", "The cut isn't flat, but goes round some atoms.", "The cut breaks 5.2 La–O (2.47 Å) bonds per nm², for the two new faces together.", "The slab is bare and stoichiometric. A learned potential (PET-OMat) chose its cut and starting positions, from which r²SCAN relaxed it, with its middle held. A reconstruction may have been missed.", "The remaining notes are on the crystal's structure and ground state.", "In a wide-gap oxide of Ti, V, Nb, Ta, Mo or W, the gap in r²SCAN is typically 0 to 15% below the measured edge of absorption, by our tests."], "structure": {"cell": {"a": 9.975, "b": 7.667, "c": 7.151, "beta": 107.74}, "sites": [["La", "4i", 0.2054, 0, 0.1101], ["Mo", "4i", 0.3501, 0, 0.7249], ["O", "4i", 0.2674, 0, 0.4719], ["O", "4i", 0.4671, 0, 0.2251], ["O", "8j", 0.2033, 0.3195, 0.157], ["F", "4i", 0.013, 0, 0.8248]], "relaxed_in": "r²SCAN", "starting_structure": "a calculated one from the Alexandria database", "slab": {"atoms": 42, "thickness_A": 20.4, "surface_cell": {"a": 6.29, "b": 6.29, "gamma": 104.9}}}, "values": {"surface_energy_J_per_m2": 0.34, "ionisation_energy_eV": 8.94, "electron_affinity_eV": 4.7, "ionisation_energy_hse06_eV": 9.74, "electron_affinity_hse06_eV": 4.41, "gap_at_face_eV": 4.04, "filled_surface_states_above_valence_top_eV": 0.2, "tensile_surface_stress_averaged_over_directions_N_per_m": 0.6, "outer_atoms_move_out_from_slab_middle_A": {"O": -0.08}}, "ground_state": {"method": "r²SCAN", "program": "dft", "energy_above_hull_meV_per_atom": 29, "magnetic_order": "none"}, "notes_on_the_results": {"notes": ["The remaining notes are on the crystal's structure and ground state.", "Another structure of this formula, one built by analogy with a form of SmMoO₄F, in space group P2_1/c, lies 19 meV per atom below the crystal."]}, "run_times": {"this_property": ["The learned potential PET-OMat, first guess at the structure, which DFT may not use (14 atoms): 12 s on 4 vCPUs (AMD EPYC).", "The learned potential PET-OMat, screening and relaxations of candidate slabs, 3 runs (at most 128 atoms): from 2.1 min (1 face) to 6.8 min (13 faces) on 16 vCPUs, summing to 12 min.", "r²SCAN relaxation in a fixed cell, 8 runs (cell with vacuum): from 10 s (28 atoms, 9 k-points, 6 steps) to 73 s (70 atoms, 6 k-points, 10 steps) on 16 vCPUs, summing to 4.6 min.", "r²SCAN single point, 9 runs (cell with vacuum): from 8 s (28 atoms, 12 k-points) to 33 s (42 atoms, 16 k-points) on 16 vCPUs, summing to 2.5 min.", "r²SCAN single point, 6 runs: from 19 s (28 atoms, 4 k-points, cell with vacuum) to 23 s (14 atoms, 60 k-points) on 4 vCPUs (Intel Xeon), summing to 2.1 min.", "r²SCAN single point with band energies, 4 runs (cell with vacuum): from 20 s (42 atoms, 16 k-points, bands at 13 k-points) to 68 s (70 atoms, 12 k-points, bands at 20 k-points) on 16 vCPUs, summing to 2.8 min.", "r²SCAN single point with band energies, 2 runs (14 atoms, bands at 1 k-point): 14 s (3×3×3 k-mesh) and 15 s (30 k-points) on 4 vCPUs (Intel Xeon).", "HSE06 single point with band energies (14 atoms, 3×3×3 k-mesh, bands at 3 k-points): 13 s on 16 vCPUs (AMD EPYC).", "HSE06 single point, 4 runs (4 k-points, cell with vacuum): from 18 s (28 atoms) to 72 s (42 atoms) on 16 vCPUs, summing to 3.3 min.", "Together these used 7.0 vCPU-hours.", "These runs were for 4 cuts of its faces together."]}}